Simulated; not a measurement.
{"step": "Si–F + H₂O → Si–OH + HF", "site": "a dangling bond on Si, backed by two Ge and one O", "place": "0.4 Å into the Si₀.₇₅Ge₀.₂₅ from interface 4, the lower (001) face of Si₀.₇₅Ge₀.₂₅ under SiO₂", "stack": "HfO₂/SiO₂ on Si₀.₇₅Ge₀.₂₅(001)", "series": ["water at one passivated site (at H114, a dangling bond on Si, backed by two Ge and one O) in a stack of HfO₂/SiO₂ on Si₀.₇₅Ge₀.₂₅(001), by the passivant", "the step X–F + H₂O → X–OH + HF (X is the site's own atom), at the dangling bonds in a stack of HfO₂/SiO₂ on Si₀.₇₅Ge₀.₂₅(001)"], "model": "The clean cell has 289 atoms and is 10.9 × 10.9 Å in the plane. It repeats 16 Å of Si₀.₇₅Ge₀.₂₅, 6 Å of amorphous SiO₂, 10 Å of amorphous HfO₂ and 6 Å of amorphous SiO₂, with no vacuum. The cell is a periodic stack of 16 Å of Si₀.₇₅Ge₀.₂₅(001), at Si's r²SCAN lattice in the plane, and 10 Å of amorphous HfO₂, of about 9.5 g/cm³, with 6 Å of amorphous SiO₂ between them on each side. The alloy is ordered, and its outermost plane on each face is all Si. The channel's two faces have 24 Si–O and 4 Si–H bonds, and 2 Si–Si between their own atoms. The film has just enough oxygen to close every shell. The learned potentials NEP89 and PET-MAD melted the film and cooled it over about 160 ps, with restraints that kept the faces' chosen bonds, the layers and a small dipole, and kept it from crystallising. It was chosen from several such quenches for a clean gap and a weak field in the channel, in r²SCAN, as HfO₂/SiO₂ on Si(001), whose elements were then changed. r²SCAN made and undid 12 defects in it, to let it settle, and relaxed its atoms and its period. A real interface has many local structures, and this is only one model.", "method": "Plane-wave PAW DFT in our DFT code, with waves that fade out about a cutoff of 510 eV and end at 561, the one k-point (¼, ¼, ¼) and 0.01 eV of Gaussian smearing. A model of springs sketched routes for this step, with its possible partners and the sides from which they meet. A learned potential followed those, and proposed 4 routes. The meta-GGA r²SCAN took a single point at each one's top, and relaxed the ends of each, with all atoms free in a fixed lattice. It ran a climbing-image nudged elastic band of five inner images on 2 of them, and the one with about the lowest top is given, with a preference for the named bonds and for low ends. The screened hybrid HSE06 then relaxed that route's ends and band again. The values in the double range-separated hybrid HISS are single points on HSE06's structures. The values in r²SCAN+rVV10 and the GGA RPBE are single points on r²SCAN's structures. The periodic images of each stage's fitted dipole are removed by this study's own model of layered dielectrics. Every functional's start, top and end were solved with a search for lower electronic states. This is one step at one site of one model, and another mechanism can be lower. The energies have no vibrations, tunnelling or temperature.", "known_errors": "Against 10 measured activation energies of H₂'s reaction with dangling bonds and of the H's loss, with zero-point terms, HSE06 was 0.35 eV off on average (16% of their size). That missed our marks, but beat predicting no change between like cases. The others' mean misses were: HISS 0.36 eV (17%), r²SCAN 0.39 eV (18%). At the Si and Ge of a channel, its barriers counted from H₂ in the gas were on average 0.33 eV too low (21%), and its energies to free an H atom 0.48 eV too high (18%). Some of the measured barriers count from H₂ dissolved in the oxide, which could move that first error by 0.1 eV (6%) either way. Those are all in Si, SiGe, SiC or SiO₂, and no other material's, passivant's or step's energy was checked. In 162 cases drawn at random, a wider search from another seed found a top over 0.1 eV lower in r²SCAN for 11, by up to 1.05 eV (65% of its barrier). In 124 cases, VASP's r²SCAN barrier on the same structures differed by 0.01 eV on average (0.9%). A site alone was relaxed once from the clean stack's structure, with no search for lower forms. ", "notes": ["In HSE06 the molecule starts bonded to Hf266, 1.31 eV under the separated parts, so the barrier from the start includes freeing it from there."], "conventions": "The reaction energy is the end's less the start's. Each is this route's own local minimum, with the reactants or the products side by side, and their lowest form can lie well under it. Atoms keep their numbers in the clean stack, but for added ones and the site's own H, which follow those, and z runs across the layers. Each near atom is given in one periodic image, so a bond may cross the cell's edge. An IAO charge is an atom's charge in our DFT code's intrinsic atomic orbitals.", "bonds_in_HSE06": {"broken": ["Si4–F290", "Hf266–O291", "O291–H293"], "formed": ["Si4–O291", "F290–H293"]}, "barrier_eV": {"HSE06": 2.49, "HISS": 2.63, "r²SCAN": 2.5, "r²SCAN+rVV10": 2.51, "RPBE": 2.4}, "reverse_barrier_eV": {"HSE06": 0.42, "HISS": 0.42, "r²SCAN": 0.41, "r²SCAN+rVV10": 0.41, "RPBE": 0.43}, "reaction_energy_eV": {"HSE06": 2.06, "HISS": 2.21, "r²SCAN": 2.09, "r²SCAN+rVV10": 2.09, "RPBE": 1.97}, "eV over the neutral passivated site alone and H₂O in the gas": {"start": {"HSE06": -1.31, "HISS": -1.46, "r²SCAN": -1.51, "r²SCAN+rVV10": -1.73, "RPBE": -0.77}, "top": {"HSE06": 1.18, "HISS": 1.18, "r²SCAN": 0.99, "r²SCAN+rVV10": 0.78, "RPBE": 1.63}, "end": {"HSE06": 0.76, "HISS": 0.75, "r²SCAN": 0.58, "r²SCAN+rVV10": 0.36, "RPBE": 1.2}}, "agreement_of_the_functionals": {"spread_of_the_barrier": "0.23 eV, or 9% of HSE06's barrier", "all_give_the_reaction_energy_one_sign": true}, "paths": {"HSE06": {"distance_along_it_angstrom": [0.0, 1.68, 3.45, 4.6, 6.37, 7.73, 9.63], "uncorrected_energy_eV": [0.0, 0.26, 0.84, 1.21, 1.68, 2.48, 2.06], "lengths_angstrom": {"Si4–F290": [1.62, 1.61, 1.61, 1.61, 1.67, 2.03, 2.17], "Si4–O291": [4.13, 3.89, 3.64, 2.93, 1.88, 1.74, 1.65], "Hf266–O291": [2.22, 2.24, 2.86, 3.74, 3.85, 3.97, 4.01], "F290–H293": [3.14, 2.44, 1.94, 2.02, 2.19, 1.17, 0.99], "O291–H293": [0.97, 0.96, 0.96, 0.96, 0.96, 1.17, 2.66]}}, "r²SCAN": {"distance_along_it_angstrom": [0.0, 1.6, 3.15, 4.52, 6.16, 7.51, 9.38], "uncorrected_energy_eV": [0.0, 0.24, 0.73, 1.3, 1.68, 2.5, 2.08], "lengths_angstrom": {"Si4–F290": [1.62, 1.61, 1.61, 1.62, 1.67, 2.05, 2.17], "Si4–O291": [4.12, 3.88, 3.66, 2.71, 1.87, 1.75, 1.65], "Hf266–O291": [2.22, 2.25, 2.72, 3.82, 3.84, 3.99, 4.02], "F290–H293": [3.13, 2.38, 1.98, 2.07, 2.22, 1.19, 1.0], "O291–H293": [0.97, 0.96, 0.97, 0.96, 0.96, 1.17, 2.65]}}}, "hydrogen's_vibrations_in_r²SCAN": {"moving_atoms_with_all_others_held": ["H293"], "harmonic_modes_per_cm": {"start": [569, 1157, 3468], "top": ["661i", 1023, 1886], "end": [879, 1080, 2410]}, "zero_point_energy_to_add_eV": {"barrier": {"H": -0.142, "D": -0.1}, "reverse_barrier": {"H": -0.091, "D": -0.064}, "reaction_energy": {"H": -0.051, "D": -0.036}}}, "rates": {"about": "Estimates as (kT/h) exp(−barrier/kT), with any zero-point term above, and with no entropy or tunnelling. They are for atoms that already lie as at that end, so the supply of a reactant isn't in them. A barrier under 0.15 eV has none, nor has a path with no top between its ends, or an end that is held or that lies over a dip. The isotope ratio is from the harmonic partition functions of the modes above. An error of 0.1 eV is a factor of 18 at 125 °C, and of 6 at 400 °C.", "forward at 125 °C": {"log10_per_second": {"HSE06": -16.8, "HISS": -18.6, "r²SCAN": -16.9, "r²SCAN+rVV10": -17.1, "RPBE": -15.7}, "spread_in_decades": 2.9, "rate_over_that_with_D_for_every_moving_H": 3.7}, "forward at 400 °C": {"log10_per_second": {"HSE06": -4.4, "HISS": -5.5, "r²SCAN": -4.5, "r²SCAN+rVV10": -4.6, "RPBE": -3.8}, "spread_in_decades": 1.7, "rate_over_that_with_D_for_every_moving_H": 2.4}, "reverse at 125 °C": {"log10_per_second": {"HSE06": 8.8, "HISS": 8.8, "r²SCAN": 8.9, "r²SCAN+rVV10": 8.9, "RPBE": 8.6}, "spread_in_decades": 0.3, "rate_over_that_with_D_for_every_moving_H": 2.3}, "reverse at 400 °C": {"log10_per_second": {"HSE06": 10.7, "HISS": 10.7, "r²SCAN": 10.8, "r²SCAN+rVV10": 10.8, "RPBE": 10.6}, "spread_in_decades": 0.2, "rate_over_that_with_D_for_every_moving_H": 1.8}}, "electrons_in_HSE06": {"gap of Si₀.₇₅Ge₀.₂₅, eV": 0.91, "start": {"iao_charges": {"F290": -0.53, "O291": -0.71, "H292": 0.43, "H293": 0.41, "Si4": 1.15}}, "top": {"iao_charges": {"F290": -0.54, "O291": -0.75, "H292": 0.4, "H293": 0.43, "Si4": 1.13}}, "end": {"iao_charges": {"F290": -0.48, "O291": -0.85, "H292": 0.39, "H293": 0.45, "Si4": 1.16}}}, "ends_in_HSE06": {"start": [{"atom": "F290", "bonds_angstrom": {"Si4": 1.621}}, {"atom": "O291", "bonds_angstrom": {"H292": 0.969, "H293": 0.972, "Hf266": 2.221}, "bond_angles_degrees": [109.7, 120.8, 126.0]}, {"atom": "H292", "bonds_angstrom": {"O291": 0.969}}, {"atom": "H293", "bonds_angstrom": {"O291": 0.972}}, {"atom": "Si4", "bonds_angstrom": {"O110": 1.613, "F290": 1.621, "Ge10": 2.348, "Ge15": 2.356}, "bond_angles_degrees": [104.7, 105.4, 106.5, 111.9, 113.1, 114.3]}], "end": [{"atom": "F290", "bonds_angstrom": {"H293": 0.992}}, {"atom": "O291", "bonds_angstrom": {"H292": 0.97, "Si4": 1.65}, "bond_angles_degrees": [107.4]}, {"atom": "H292", "bonds_angstrom": {"O291": 0.97}}, {"atom": "H293", "bonds_angstrom": {"F290": 0.992}}, {"atom": "Si4", "bonds_angstrom": {"O110": 1.638, "O291": 1.65, "Ge10": 2.372, "Ge15": 2.391}, "bond_angles_degrees": [96.7, 98.9, 101.8, 108.2, 121.9, 122.4]}]}, "near_atoms_in_HSE06_angstrom": {"start": {"H293": [0.33, -0.29, -2.88], "O291": [-0.51, -0.62, -2.52], "F290": [-0.22, -0.41, 0.21], "Si4": [-0.87, -1.0, 1.57], "H292": [-0.49, -0.57, -1.56], "O152": [0.26, 2.48, -1.29], "O115": [2.19, 1.72, 0.27], "Si185": [1.88, 2.18, -1.23], "O110": [-1.96, -2.08, 1.07], "O199": [2.34, 0.99, -2.23], "Ge10": [-2.09, 0.61, 2.77], "Ge15": [0.71, -2.19, 2.86], "O155": [-2.6, -2.37, -1.94], "Si5": [2.62, 2.35, 1.73], "O108": [3.42, -2.21, 1.37], "Si13": [0.78, 3.31, 2.83], "Si18": [-0.6, 1.91, 4.16], "Si14": [3.63, 0.58, 2.85], "Hf266": [-1.84, -1.93, -3.73], "Ge23": [2.13, -0.73, 4.19], "O192": [0.69, -2.47, -4.21], "O267": [-1.74, 2.03, -3.95], "O134": [1.56, -0.08, -4.37], "Si211": [2.51, 1.15, -3.86], "Si3": [-2.93, -3.32, 1.52], "O187": [-2.87, -0.12, -4.15], "Si203": [-3.55, -3.55, -1.35], "O113": [-3.15, -4.12, 0.13], "O210": [1.9, 2.6, -4.17], "Si166": [1.86, -1.57, -4.93], "Si19": [-3.38, -0.84, 4.2], "O145": [-1.19, -3.95, -3.81], "O219": [-1.47, -1.42, -5.83]}, "top, those over 0.1 Å from the start": {"H293": [0.0, 0.0, 0.0], "O291": [-0.62, -0.97, -0.22], "F290": [0.36, 0.48, 1.01], "H292": [-1.3, -1.33, -0.83], "O115": [2.39, 1.82, 0.2], "O110": [-2.13, -2.1, 1.32], "O155": [-2.38, -2.3, -1.9], "Hf266": [-1.83, -1.99, -3.86], "O192": [0.61, -2.35, -4.05], "O134": [1.56, 0.01, -4.48], "Si3": [-3.02, -3.41, 1.61], "O187": [-2.68, -0.11, -4.09], "Si203": [-3.42, -3.47, -1.33]}, "end, those over 0.1 Å from the start": {"H293": [1.26, 0.85, 0.78], "O291": [-0.6, -0.75, -0.23], "F290": [0.71, 0.42, 1.48], "Si4": [-0.91, -1.02, 1.37], "H292": [-1.22, -1.3, -0.74], "O110": [-2.14, -2.09, 1.22], "Ge15": [0.62, -2.21, 2.77], "O155": [-2.44, -2.36, -1.92], "Si5": [2.68, 2.43, 1.74], "Hf266": [-1.85, -2.0, -3.83], "O192": [0.59, -2.36, -4.04], "O134": [1.55, 0.0, -4.46], "Si3": [-3.01, -3.39, 1.58], "O187": [-2.7, -0.12, -4.08], "Si203": [-3.46, -3.52, -1.33], "Si166": [1.79, -1.54, -4.85]}}, "other_routes_in_r²SCAN": ["Its top lies 0.15 eV under the given one's, and in it O291–H293 doesn't change as named."], "run_times": ["r²SCAN relaxation in our DFT code (289 atoms): 197 s on 16 vCPUs (AMD EPYC).", "r²SCAN single point with a search for lower states in our DFT code, 2 runs (289 atoms): 242 to 272 s each on 32 vCPUs (AMD EPYC, Intel Xeon).", "sketches of the reaction's routes from a model of springs: 3 s on 2 vCPUs (Intel Xeon).", "searches for saddles and their ends with a learned potential, and not DFT (292 atoms): 65 s on one shared H100.", "r²SCAN single point in our DFT code, 4 runs (292 atoms): 89 to 210 s each on 16 vCPUs (AMD EPYC, AMD EPYC 9755, Intel Xeon).", "r²SCAN relaxation of a reaction's end in our DFT code, 9 runs (289 to 292 atoms): 227 to 1,176 s each on 16 vCPUs (AMD EPYC, Intel Xeon).", "r²SCAN elastic band in our DFT code, 2 runs (292 atoms): 1,362 to 1,808 s each on 32 vCPUs (AMD EPYC).", "r²SCAN single point with a search for lower states in our DFT code, 3 runs (292 atoms): 23 to 32 s each on one H100.", "HSE06 relaxation in our DFT code (289 atoms): 642 s on 32 vCPUs (AMD EPYC).", "HSE06 single point with a search for lower states in our DFT code (289 atoms): 87 s on one H200.", "HSE06 relaxation of a reaction's end in our DFT code, 3 runs (289 to 292 atoms): 23 to 25 s each on one H100.", "HSE06 elastic band in our DFT code (292 atoms): 239 s on one H100.", "HSE06 single point with a search for lower states in our DFT code, 4 runs (289 to 292 atoms): 80 to 85 s each on one H100.", "HISS single point with a search for lower states in our DFT code, 5 runs (289 to 292 atoms): 99 to 124 s each on one H100.", "RPBE single point with a search for lower states in our DFT code, 3 runs (292 atoms): 14 to 25 s each on one H100.", "RPBE single point with a search for lower states in our DFT code, 2 runs (289 atoms): 91 to 261 s each on 32 vCPUs (AMD EPYC, AMD EPYC 9755).", "r²SCAN+rVV10 single point with a search for lower states in our DFT code, 3 runs (292 atoms): 16 to 20 s each on one H100.", "r²SCAN+rVV10 single point with a search for lower states in our DFT code, 2 runs (289 atoms): 119 to 178 s each on 32 vCPUs (AMD EPYC).", "r²SCAN displacements of hydrogen in our DFT code, 3 runs (292 atoms): 743 to 1,232 s each on 16 vCPUs (Intel Xeon)."]}